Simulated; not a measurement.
{"formula": "Ba2YAg5S6", "space_group": "C2/m", "property": "surface energy and band edges", "of": {"face": "(0 1 0)", "termination": "Ba2YAg5S6, with Ba2YAg5S6 at 2.09 Å beneath it as cut"}, "method": {"name": "r²SCAN on a slab, with HSE06 for the band edges that are marked so", "program": "dft", "known_error": "In our tests on ten faces, ionisation energies were on average 0.4 eV off in HSE06 and 0.8 in r²SCAN, and up to 1.1 and 1.7 too low (MgO), and seven faces' affinities 0.3 and 0.4 eV off on average, and up to 0.9 and 1.2; the surface energy is untested."}, "notes": ["The cut breaks 7.7 Ba–S (3.16 to 3.29 Å), 5.1 Ag–S (2.57 to 2.63 Å), 2.6 Ag–Ag (2.97 Å) and 2.6 Y–S (2.81 Å) bonds per nm², for the two new faces together.", "The Ag–Ag pairs were taken for bonds by their distances alone. Here those atoms are at most weakly bonded to each other, so those pairs are better read as contacts.", "The slab is bare and stoichiometric. A learned potential (PET-OMat) chose its cut and starting positions, from which r²SCAN relaxed it, with its middle held. A reconstruction may have been missed.", "The remaining notes are on the crystal's structure and ground state.", "r²SCAN puts Cu's and Ag's filled d levels too high, so such a compound's gap is typically 0.6 to 1.1 eV too narrow, and can close."], "values": {"surface_energy_J_per_m2": 0.65, "ionisation_energy_eV": 4.64, "electron_affinity_eV": 3.01, "ionisation_energy_hse06_eV": 5.04, "electron_affinity_hse06_eV": 2.8, "gap_at_face_eV": 1.63, "tensile_surface_stress_averaged_over_directions_N_per_m": 0.3, "outer_atoms_move_out_from_slab_middle_A": {"Ag": {"least": -0.4, "greatest": 0.16}, "Ba": -0.1, "Y": -0.49, "S": {"least": -0.23, "greatest": 0.25}}}, "structure": {"cell": {"a": 13.948, "b": 4.183, "c": 11.218, "beta": 95.14}, "sites": [["Ag", "2a", 0, 0, 0], ["Ag", "4i", 0.0185, 0, 0.2522], ["Ag", "4i", 0.3557, 0, 0.0419], ["Ba", "4i", 0.2537, 0, 0.7036], ["Y", "2d", 0, 0.5, 0.5], ["S", "4i", 0.1253, 0, 0.4527], ["S", "4i", 0.1586, 0, 0.1007], ["S", "4i", 0.4126, 0, 0.2673]], "relaxed_in": "r²SCAN", "starting_structure": "a calculated one from the Materials Project", "slab": {"atoms": 112, "thickness_A": 16.7, "surface_cell": {"a": 11.22, "b": 13.95, "gamma": 84.9}}}, "ground_state": {"method": "r²SCAN", "program": "dft", "energy_above_hull_meV_per_atom": 0, "magnetic_order": "none"}, "run_times": {"this_property": ["The learned potential PET-OMat, first guess at the structure, which DFT may not use (14 atoms): 15 s on 4 vCPUs (AMD EPYC).", "The learned potential PET-OMat, screening and relaxations of candidate slabs, 4 runs (at most 128 atoms): from 59 s (1 face) to 9.1 min (16 faces) on 16 vCPUs (AMD EPYC), summing to 12 min.", "r²SCAN relaxation in a fixed cell, 6 runs (4 k-points, cell with vacuum): from 28 s (42 atoms, 6 steps) to 2.3 min (112 atoms, 6 steps) on 16 vCPUs (AMD EPYC), summing to 7.6 min.", "r²SCAN single point, 12 runs: from 10 s (28 atoms, 3×3×3 k-mesh) to 3.4 min (56 atoms, 56 k-points, cell with vacuum) on 16 vCPUs (AMD EPYC), summing to 12 min.", "r²SCAN single point, 4 runs: from 15 s (14 atoms, 48 k-points) to 46 s (42 atoms, 3 k-points, cell with vacuum) on 4 vCPUs (AMD EPYC), summing to 1.8 min.", "r²SCAN single point with band energies, 3 runs (cell with vacuum): from 2.0 min (84 atoms, 6 k-points, bands at 14 k-points) to 4.3 min (112 atoms, 4 k-points, bands at 14 k-points) on 16 vCPUs (AMD EPYC), summing to 8.7 min.", "r²SCAN single point with band energies, 2 runs (14 atoms, bands at 1 k-point): 10 s (36 k-points) and 11 s (24 k-points) on 4 vCPUs (AMD EPYC).", "HSE06 single point with band energies (14 atoms, 36 k-points, bands at 1 k-point): 81 s on 16 vCPUs (Intel Xeon).", "HSE06 single point, 2 runs (cell with vacuum): 18 min (70 atoms, 2 k-points) and 1.7 h (56 atoms, 4 k-points) on 32 vCPUs (AMD EPYC).", "HSE06 single point (42 atoms, 3 k-points, cell with vacuum): 22 min on 16 vCPUs (AMD EPYC).", "Together these used 82 vCPU-hours.", "These runs were for 4 cuts of its faces together."]}}